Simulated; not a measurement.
{"formula": "Sr3Ag4Sn4", "space_group": "Immm", "property": "plasma frequency and Fermi velocity", "method": {"name": "r²SCAN", "program": "The DFT code and BoltzTraP2 26.3.1", "known_error": "In our tests on 28 metals, its plasma frequencies missed the measured ones by 13% in the median and were mostly too high, most of all in the magnets Fe and FeSn, at 1.7 and 2.6 times the measured."}, "notes": ["BoltzTraP2 interpolated the bands from 2154 irreducible k-points. The sums over the Fermi surface are at 300 K, without spin–orbit coupling. The plasma frequency is Drude's, unscreened. All electrons are taken to have one mean free path λ, which isn't calculated. Correlations that make electrons heavier are left out."], "caution": "The crystal's structure or ground state is in some doubt; see the notes after the results.", "structure": {"cell": {"a": 4.363, "b": 4.805, "c": 28.818}, "sites": [["Sr", "2a", 0, 0, 0], ["Sr", "4j", 0.5, 0, 0.3539], ["Ag", "4i", 0, 0, 0.4512], ["Ag", "4j", 0.5, 0, 0.1893], ["Sn", "4i", 0, 0, 0.2531], ["Sn", "4j", 0.5, 0, 0.094]], "relaxed_in": "r²SCAN", "starting_structure": "a calculated one from the Alexandria database"}, "values": {"plasma_frequency_eV": 4.34, "rms_fermi_velocity_1e5_m_per_s": 6.49, "resistivity_times_mean_free_path_1e-16_ohm_m2": 18.9, "lowest_plasma_frequency_eV": 2.48, "highest_plasma_frequency_eV": 5.12, "resistivity_times_mean_free_path_along_best_axis_1e-16_ohm_m2": 14.4, "resistivity_times_mean_free_path_along_worst_axis_1e-16_ohm_m2": 48.3}, "ground_state": {"method": "r²SCAN", "program": "dft", "energy_above_hull_meV_per_atom": 73, "magnetic_order": "none"}, "notes_on_the_results": {"notes": ["The plasma frequency is 5.12 eV along a, 4.90 along b and 2.48 along c, with a root mean square of 4.34. On their own k-mesh, these sums have 0.47 states per eV and atom at the Fermi level.", "The resistivity times λ is 14.4 × 10⁻¹⁶ Ω m² along a, 14.7 along b and 48.3 along c, with a harmonic mean of 18.9.", "The remaining notes are on the crystal's structure and ground state.", "Another structure of this formula, one from Alexandria in space group Immm too but with its atoms arranged differently, lies 41 meV per atom below the crystal."]}, "run_times": {"this_property": ["r²SCAN single point with band energies, 10 runs (11 atoms, 144 k-points): from 20 s (bands at 57 k-points) to 87 s (bands at 1,077 k-points) on 16 vCPUs (Intel Xeon), summing to 9.0 min.", "BoltzTraP2, band interpolation and Boltzmann transport, 5 runs (11 atoms, 7 bands): from 4 s (57 irreducible k-points) to 33 s (2,154 irreducible k-points) on 4 vCPUs (AMD EPYC), summing to 57 s.", "Together these used 2.5 vCPU-hours."]}}